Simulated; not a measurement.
{"material": "NbSi₂ on InGaAs₂(110)", "family": "semiconductors under one contact", "design": {"semiconductor": "InGaAs2", "face": "(110)", "contact": "NbSi2"}, "name": "NbSi₂ on InGaAs₂(110)", "semiconductor": "InGaAs2", "semiconductor_face": "(110)", "contact": "NbSi2", "contact_structure": "CrSi₂ type", "contact_space_group": "P6_222", "spin": "none, so any magnetic order is left out", "terminating_element": null, "segregated_element": null, "method": "Periodic cells of alternating semiconductor and contact, each with two interfaces and its own orientation of the contact, which takes the strain. The learned potential PET-MAD chose each cell's endings and arrangement. Our DFT code then relaxed all but the semiconductor's middle in r²SCAN (PAW, 480 eV). A barrier joins r²SCAN's Fermi level to the bulk's HSE06 band edges through the electrostatic potential in that middle, with spin–orbit coupling in the valence edge. It and the interface energy are means of the cell's two interfaces. The interface energy is against the bulk semiconductor and the strained contact, whose strain energy is the learned potential's, at the chemical potentials given, which are in the middle of any range that is left free, and against the pure element for any added atoms. That with no reservoir has each cell at the potentials that favour it least, of those that the two crystals allow with the difference between the two mixed elements held as given. A relaxation has settled once its forces are under 0.12 eV/Å and the next step promises under 0.03 eV, or once they are under 0.35 eV/Å and two steps have gained under 0.03 eV.", "check_against_measurements": {"summary": "The calculated electron barriers were compared with 84 published values, for cleanly laid metals and a few silicides on 16 semiconductors, and their difference between two semiconductors under one contact was 0.42 eV off (root mean square), or 0.38 eV without two partly finished cases. Diamond, SiC, GaN and ZnO were then set aside, as their barriers had been 0.6 to 1.2 eV off in separate checks of changing the contact, and on the other eleven it was 0.30 eV off, against 0.58 eV for predicting none, with barriers that were 0.16 eV too low on average, and nearly 0.4 eV on ZnS, ZnTe and CdTe. The difference between two contacts on one III–V crystal was worse than predicting none, and so was that between two nitrides or other such compounds on Si or Ge. On Ge, counting a later comparison, six of the seven contacts that were calculated under 0.35 eV measure 0.49 to 0.60. The ordered alloys, InAs, GaSb, AlSb, AlP, BP, BAs, BeTe, CdSe, the polar faces of CdS, compound contacts on any of these but Si and Ge, hole barriers, interface energies and the effect of changing the face are unchecked.", "properties": {"electron barrier": {"bar": "missed, with an error in a change of 0.42 eV, against a bar of 0.40 and 1.50 for predicting no change, once two partly finished cases are counted", "least_change_taken_as_resolved": "0.45 eV"}}, "failed": {"a barrier's change between two contacts on one III–V crystal": "an error in a change of 0.22 eV, against a bar of 0.40 and 0.17 for predicting no change", "a barrier's change between two nitrides or other such compounds on Si or Ge": "an error in a change of 0.36 eV, against a bar of 0.40 and 0.26 for predicting no change"}}, "notes": ["arsenic's chemical potential is against its layers as r²SCAN relaxed them, which lie much further apart than in grey arsenic", "every interface is clean and at 0 K; the search lets the outer 3 to 4 Å of each crystal mix, which for a reactive metal can take up most or all of the contact, as that may be only 11 Å thick", "the search is short and can miss the lowest arrangement, and the barriers have no image lowering or band bending", "the k-mesh is shifted to leave out the zone's centre, so states at a band's very edge aren't sampled; a negative barrier means that the Fermi level lies in the band, and its size is rough", "VASP supplied the band edges' small steps from the k-mesh to the true extrema, and the spin–orbit shift", "the two mixed elements' chemical potentials differ as the energies of formation of InAs and GaAs do, or as nearly as the contact allows", "InGaAs₂ is an ordered crystal, which stands for the alloy with equal parts"], "caution": "Some of these results are doubtful; see the notes after them.", "electron_barrier_eV": -0.03, "hole_barrier_eV": 0.55, "hse06_band_gap_eV": 0.52, "interface_energy_J_per_m2": 1.5, "interface_energy_with_no_reservoir_J_per_m2": 1.69, "values_are": "means over the cells", "cells_without_a_result": 0, "barrier_standard_error_eV": 0.1, "barrier_standard_error_is": "from the 0.14 eV by which such a contact's cells usually scatter", "chemical_potentials_against_the_elements_eV": {"In": -0.36, "Ga": -0.49, "As": -0.36, "Nb": -0.8, "Si": -0.4}, "cells": [{"contact_face": "(10-10)", "contact_strains_percent": [3.4, 0.5], "area_angstrom2": 98.4, "formula": "As53Ga29In25Nb33Si59", "electron_barrier_eV": -0.11, "hole_barrier_eV": 0.63, "interface_energy_J_per_m2": 1.27, "rough_electron_barriers_at_the_semiconductors_upper_and_lower_faces_from_the_field_in_its_middle_eV": [-0.18, -0.05], "k_mesh": [4, 2, 1], "largest_force_eV_per_angstrom": 0.041, "relaxation_settled": true, "thickest_mixed_layer_angstrom": 0.0, "contact_atoms": 92, "contact_atoms_over_3.6_angstrom_from_the_semiconductors": 58, "structure_from_the_learned_potential": {"lattice_angstrom": [[8.308, 0.0, 0.0], [0.0, 11.84, 0.0], [-0.308, -0.052, 41.619]], "species": ["Nb", "Nb", "Nb", "Si", "Si", "Si", "Si", "Si", "Si", "Si", "Si", "Si", "Nb", "Nb", "Nb", "Nb", "Nb", "Nb", "Si", "Si", "Ga", "Ga", "As", "As", "Ga", "In", "Ga", "As", "As", "Ga", "As", "As", "In", "As", "In", "As", "In", "In", "Ga", "Ga", "As", "Ga", "Ga", "As", "As", "As", "As", "In", "As", "In", "As", "In", "As", "In", "Ga", "As", "Ga", "As", "Ga", "As", "Ga", "As", "As", "In", "As", "In", "As", "In", "As", "In", "Ga", "As", "Ga", "As", "Ga", "As", "Ga", "As", "As", "In", "As", "In", "As", "In", "As", "In", "Ga", "As", "Ga", "As", "Ga", "As", "Ga", "As", "As", "As", "As", "As", "In", "In", "In", "In", "Ga", "Ga", "As", "As", "Ga", "Ga", "As", "As", "As", "In", "As", "In", "As", "In", "In", "As", "Ga", "Ga", "As", "As", "Ga", "As", "Ga", "As", "As", "Si", "Si", "Si", "Nb", "Nb", "Nb", "Nb", "Nb", "Nb", "Si", "Si", "Si", "Si", "Si", "Si", "Si", "Si", "Si", "Nb", "Nb", "Nb", "Si", "Si", "Si", "Si", "Si", "Si", "Si", "Si", "Si", "Nb", "Nb", "Nb", "Nb", "Nb", "Nb", "Si", "Si", "Si", "Si", "Si", "Si", "Si", "Si", "Si", "Nb", "Nb", "Nb", "Si", "Si", "Si", "Si", "Si", "Si", "Si", "Si", "Si", "Nb", "Nb", "Nb", "Nb", "Nb", "Nb", "Si", "Si", "Si", "Si", "Si", "Si", "Si", "Si", "Si"], "cartesian_positions_angstrom": [[7.102, 10.799, -15.705], [1.559, 6.873, -15.721], [4.321, 2.894, -15.698], [5.959, 8.428, -15.111], [2.665, 9.227, -15.096], [5.485, 5.252, -15.041], [0.426, 4.544, -14.998], [3.216, 0.572, -14.91], [8.227, 1.306, -14.907], [2.949, 4.92, -14.542], [0.193, 8.853, -14.49], [5.712, 0.874, -14.43], [7.329, 6.608, -13.714], [4.556, 10.309, -13.669], [6.886, 3.239, -13.629], [1.785, 2.673, -13.62], [4.091, 7.257, -13.635], [1.351, 11.106, -13.609], [7.123, 10.455, -13.058], [1.454, 7.09, -12.998], [4.32, 2.974, -12.952], [5.559, 5.223, -12.314], [2.525, 9.131, -12.143], [6.115, 8.378, -12.082], [0.201, 4.689, -11.953], [2.892, 5.141, -11.686], [4.442, 11.814, -11.449], [2.145, 1.144, -11.519], [6.423, 1.646, -11.475], [8.226, 11.814, -11.226], [0.029, 4.549, -9.396], [4.021, 4.446, -9.332], [2.203, 9.118, -9.427], [4.286, 10.656, -9.248], [6.188, 8.89, -9.399], [8.28, 10.455, -9.222], [1.952, 2.743, -9.292], [6.235, 3.028, -9.285], [0.036, 5.939, -7.315], [4.103, 5.909, -7.292], [2.094, 7.36, -7.407], [8.283, 11.834, -7.2], [4.204, 11.878, -7.177], [6.215, 7.246, -7.353], [6.249, 1.395, -7.246], [2.072, 1.279, -7.184], [0.0, 10.478, -5.193], [6.231, 8.88, -5.193], [0.0, 4.557, -5.193], [6.231, 2.96, -5.193], [4.154, 10.478, -5.193], [2.077, 8.88, -5.193], [4.154, 4.557, -5.193], [2.077, 2.96, -5.193], [0.0, 0.0, -3.116], [6.231, 7.283, -3.116], [0.0, 5.92, -3.116], [6.231, 1.363, -3.116], [4.154, 0.0, -3.116], [2.077, 7.283, -3.116], [4.154, 5.92, -3.116], [2.077, 1.363, -3.116], [0.0, 10.478, -1.038], [6.231, 8.88, -1.038], [0.0, 4.557, -1.038], [6.231, 2.96, -1.038], [4.154, 10.478, -1.038], [2.077, 8.88, -1.038], [4.154, 4.557, -1.038], [2.077, 2.96, -1.038], [0.0, 0.0, 1.038], [6.231, 7.283, 1.038], [0.0, 5.92, 1.038], [6.231, 1.363, 1.038], [4.154, 0.0, 1.038], [2.077, 7.283, 1.038], [4.154, 5.92, 1.038], [2.077, 1.363, 1.038], [0.0, 10.478, 3.116], [6.231, 8.88, 3.116], [0.0, 4.557, 3.116], [6.231, 2.96, 3.116], [4.154, 10.478, 3.116], [2.077, 8.88, 3.116], [4.154, 4.557, 3.116], [2.077, 2.96, 3.116], [0.0, 0.0, 5.193], [6.231, 7.283, 5.193], [0.0, 5.92, 5.193], [6.231, 1.363, 5.193], [4.154, 0.0, 5.193], [2.077, 7.283, 5.193], [4.154, 5.92, 5.193], [2.077, 1.363, 5.193], [8.298, 4.472, 7.197], [4.156, 4.486, 7.218], [4.163, 10.542, 7.317], [8.292, 10.508, 7.315], [2.087, 8.963, 7.197], [6.211, 8.922, 7.239], [2.077, 2.89, 7.324], [6.222, 2.877, 7.329], [8.298, 5.973, 9.106], [4.147, 5.903, 9.208], [2.077, 7.253, 9.162], [6.222, 7.272, 9.269], [4.174, 11.83, 9.481], [-0.002, 11.779, 9.482], [2.064, 1.311, 9.486], [6.252, 1.35, 9.522], [0.035, 4.706, 11.167], [1.943, 8.887, 11.136], [4.054, 4.535, 11.245], [6.231, 8.8, 11.39], [4.113, 10.309, 11.451], [6.256, 3.162, 11.442], [1.965, 2.988, 11.494], [8.281, 10.481, 11.627], [4.049, 5.781, 13.313], [8.023, 5.687, 13.356], [2.438, 7.618, 13.412], [6.144, 7.184, 13.555], [4.151, 10.382, 13.979], [5.2, 0.846, 14.094], [0.844, 10.902, 14.121], [1.565, 2.543, 14.123], [6.675, 3.335, 14.146], [6.767, 10.733, 15.02], [3.819, 2.997, 15.098], [1.176, 6.712, 15.131], [7.865, 1.255, 15.593], [5.237, 5.109, 15.613], [2.426, 9.127, 15.636], [2.842, 0.604, 15.674], [5.638, 8.529, 15.683], [0.179, 4.409, 15.701], [8.18, 8.814, 16.28], [2.685, 4.892, 16.423], [5.37, 0.888, 16.593], [3.83, 7.104, 16.932], [6.998, 6.537, 16.97], [1.059, 11.031, 17.03], [4.2, 10.488, 17.033], [6.581, 3.156, 17.069], [1.423, 2.544, 17.102], [6.776, 10.773, 17.716], [1.262, 6.812, 17.714], [4.022, 2.861, 17.749], [2.376, 9.164, 18.34], [5.151, 5.232, 18.318], [7.9, 1.261, 18.348], [5.683, 8.404, 18.346], [0.141, 4.463, 18.374], [2.882, 0.512, 18.351], [5.398, 0.893, 19.091], [8.18, 8.784, 18.968], [2.646, 4.841, 19.004], [4.245, 10.432, 19.759], [7.025, 6.482, 19.742], [1.475, 2.532, 19.772], [1.01, 11.084, 19.757], [3.792, 7.139, 19.739], [6.558, 3.192, 19.773], [6.784, 10.751, 20.516], [1.251, 6.808, 20.505], [4.014, 2.866, 20.528], [2.82, 0.608, 21.17], [5.599, 8.501, 21.14], [0.06, 4.557, 21.162], [2.437, 9.061, 21.145], [5.212, 5.117, 21.154], [7.978, 1.165, 21.174], [5.4, 0.889, 21.827], [8.173, 8.786, 21.803], [2.635, 4.836, 21.817], [0.992, 11.139, 22.468], [3.756, 7.191, 22.443], [6.526, 3.24, 22.476], [4.279, 10.379, 22.462], [7.049, 6.43, 22.451], [1.508, 2.484, 22.482], [4.023, 2.86, 23.14], [6.79, 10.756, 23.119], [1.252, 6.812, 23.106], [2.863, 0.564, 23.885], [5.629, 8.45, 23.839], [0.089, 4.51, 23.866], [7.948, 1.212, 23.889], [2.398, 9.117, 23.844], [5.172, 5.164, 23.86], [5.406, 0.881, 24.645], [8.169, 8.795, 24.596], [2.626, 4.818, 24.587], [1.431, 2.572, 25.311], [4.204, 10.474, 25.273], [6.988, 6.539, 25.24], [1.058, 11.067, 25.301], [3.819, 7.089, 25.259], [6.608, 3.126, 25.302]]}, "structure_relaxed_in_r2scan": {"lattice_angstrom": [[8.308, 0.0, 0.0], [0.0, 11.84, 0.0], [-0.318, -0.03, 41.637]], "species": ["Nb", "Nb", "Nb", "Si", "Si", "Si", "Si", "Si", "Si", "Si", "Si", "Si", "Nb", "Nb", "Nb", "Nb", "Nb", "Nb", "Si", "Si", "Ga", "Ga", "As", "As", "Ga", "In", "Ga", "As", "As", "Ga", "As", "As", "In", "As", "In", "As", "In", "In", "Ga", "Ga", "As", "Ga", "Ga", "As", "As", "As", "As", "In", "As", "In", "As", "In", "As", "In", "Ga", "As", "Ga", "As", "Ga", "As", "Ga", "As", "As", "In", "As", "In", "As", "In", "As", "In", "Ga", "As", "Ga", "As", "Ga", "As", "Ga", "As", "As", "In", "As", "In", "As", "In", "As", "In", "Ga", "As", "Ga", "As", "Ga", "As", "Ga", "As", "As", "As", "As", "As", "In", "In", "In", "In", "Ga", "Ga", "As", "As", "Ga", "Ga", "As", "As", "As", "In", "As", "In", "As", "In", "In", "As", "Ga", "Ga", "As", "As", "Ga", "As", "Ga", "As", "As", "Si", "Si", "Si", "Nb", "Nb", "Nb", "Nb", "Nb", "Nb", "Si", "Si", "Si", "Si", "Si", "Si", "Si", "Si", "Si", "Nb", "Nb", "Nb", "Si", "Si", "Si", "Si", "Si", "Si", "Si", "Si", "Si", "Nb", "Nb", "Nb", "Nb", "Nb", "Nb", "Si", "Si", "Si", "Si", "Si", "Si", "Si", "Si", "Si", "Nb", "Nb", "Nb", "Si", "Si", "Si", "Si", "Si", "Si", "Si", "Si", "Si", "Nb", "Nb", "Nb", "Nb", "Nb", "Nb", "Si", "Si", "Si", "Si", "Si", "Si", "Si", "Si", "Si"], "cartesian_positions_angstrom": [[7.121, 10.8, -15.738], [1.588, 6.853, -15.719], [4.345, 2.873, -15.694], [5.997, 8.441, -15.104], [2.676, 9.208, -15.086], [5.49, 5.24, -15.05], [0.433, 4.546, -15.022], [3.238, 0.542, -14.923], [8.223, 1.292, -14.905], [2.959, 4.89, -14.548], [0.213, 8.843, -14.5], [5.724, 0.866, -14.455], [7.347, 6.581, -13.735], [4.55, 10.288, -13.67], [6.906, 3.245, -13.665], [1.769, 2.67, -13.603], [4.133, 7.258, -13.634], [1.372, 11.124, -13.607], [7.144, 10.45, -13.086], [1.482, 7.047, -12.99], [4.323, 2.974, -12.922], [5.58, 5.226, -12.356], [2.481, 9.113, -12.158], [6.126, 8.383, -12.115], [0.27, 4.661, -11.964], [2.976, 5.161, -11.675], [4.361, 11.784, -11.454], [2.051, 1.13, -11.488], [6.311, 1.672, -11.475], [8.147, 11.81, -11.223], [0.055, 4.574, -9.395], [3.999, 4.468, -9.281], [2.18, 9.087, -9.464], [4.264, 10.627, -9.246], [6.178, 8.861, -9.449], [8.256, 10.44, -9.215], [1.954, 2.766, -9.264], [6.239, 3.082, -9.295], [0.026, 5.942, -7.31], [4.079, 5.925, -7.276], [2.072, 7.373, -7.394], [8.27, 11.832, -7.213], [4.211, 11.878, -7.191], [6.2, 7.25, -7.355], [6.251, 1.414, -7.262], [2.065, 1.266, -7.179], [0.0, 10.478, -5.193], [6.231, 8.88, -5.193], [0.0, 4.557, -5.193], [6.231, 2.96, -5.193], [4.154, 10.478, -5.193], [2.077, 8.88, -5.193], [4.154, 4.557, -5.193], [2.077, 2.96, -5.193], [0.0, 0.0, -3.116], [6.231, 7.283, -3.116], [0.0, 5.92, -3.116], [6.231, 1.363, -3.116], [4.154, 0.0, -3.116], [2.077, 7.283, -3.116], [4.154, 5.92, -3.116], [2.077, 1.363, -3.116], [0.0, 10.478, -1.038], [6.231, 8.88, -1.038], [0.0, 4.557, -1.038], [6.231, 2.96, -1.038], [4.154, 10.478, -1.038], [2.077, 8.88, -1.038], [4.154, 4.557, -1.038], [2.077, 2.96, -1.038], [0.0, 0.0, 1.038], [6.231, 7.283, 1.038], [0.0, 5.92, 1.038], [6.231, 1.363, 1.038], [4.154, 0.0, 1.038], [2.077, 7.283, 1.038], [4.154, 5.92, 1.038], [2.077, 1.363, 1.038], [0.0, 10.478, 3.116], [6.231, 8.88, 3.116], [0.0, 4.557, 3.116], [6.231, 2.96, 3.116], [4.154, 10.478, 3.116], [2.077, 8.88, 3.116], [4.154, 4.557, 3.116], [2.077, 2.96, 3.116], [0.0, 0.0, 5.193], [6.231, 7.283, 5.193], [0.0, 5.92, 5.193], [6.231, 1.363, 5.193], [4.154, 0.0, 5.193], [2.077, 7.283, 5.193], [4.154, 5.92, 5.193], [2.077, 1.363, 5.193], [8.302, 4.472, 7.189], [4.155, 4.485, 7.213], [4.164, 10.548, 7.313], [8.292, 10.507, 7.301], [2.091, 8.959, 7.21], [6.21, 8.92, 7.247], [2.078, 2.884, 7.336], [6.225, 2.877, 7.341], [8.304, 5.965, 9.11], [4.15, 5.901, 9.208], [2.08, 7.254, 9.176], [6.221, 7.261, 9.264], [4.177, 11.829, 9.484], [-0.009, 11.761, 9.475], [2.058, 1.3, 9.48], [6.254, 1.349, 9.525], [0.05, 4.674, 11.152], [1.929, 8.879, 11.168], [4.066, 4.52, 11.223], [6.218, 8.769, 11.398], [4.113, 10.303, 11.439], [6.262, 3.138, 11.476], [1.993, 2.953, 11.512], [8.253, 10.473, 11.631], [4.017, 5.724, 13.33], [8.028, 5.688, 13.327], [2.4, 7.569, 13.422], [6.109, 7.141, 13.544], [4.127, 10.407, 13.968], [5.09, 0.871, 14.029], [0.778, 10.783, 14.158], [1.594, 2.571, 14.124], [6.72, 3.304, 14.15], [6.713, 10.799, 14.997], [3.806, 3.03, 15.071], [1.11, 6.731, 15.126], [7.949, 1.281, 15.644], [5.26, 5.104, 15.616], [2.458, 9.144, 15.645], [2.838, 0.586, 15.667], [5.608, 8.559, 15.671], [0.182, 4.425, 15.685], [8.17, 8.811, 16.347], [2.687, 4.91, 16.458], [5.379, 0.903, 16.548], [3.846, 7.099, 16.928], [7.02, 6.554, 16.96], [1.057, 11.025, 17.03], [4.19, 10.508, 17.052], [6.603, 3.164, 17.06], [1.435, 2.575, 17.088], [6.768, 10.781, 17.692], [1.274, 6.836, 17.74], [4.014, 2.853, 17.729], [2.378, 9.164, 18.344], [5.161, 5.223, 18.314], [7.923, 1.267, 18.334], [5.681, 8.416, 18.328], [0.134, 4.495, 18.367], [2.885, 0.521, 18.352], [5.397, 0.907, 19.095], [8.179, 8.797, 19.004], [2.644, 4.834, 19.026], [4.245, 10.434, 19.755], [7.034, 6.487, 19.728], [1.48, 2.531, 19.768], [1.021, 11.1, 19.758], [3.786, 7.143, 19.725], [6.573, 3.201, 19.756], [6.788, 10.757, 20.498], [1.257, 6.816, 20.512], [4.023, 2.869, 20.513], [2.823, 0.616, 21.189], [5.604, 8.502, 21.139], [0.067, 4.555, 21.168], [2.437, 9.075, 21.152], [5.218, 5.131, 21.152], [7.985, 1.177, 21.18], [5.408, 0.898, 21.834], [8.175, 8.79, 21.806], [2.643, 4.844, 21.818], [1.0, 11.132, 22.484], [3.762, 7.19, 22.456], [6.536, 3.244, 22.473], [4.283, 10.39, 22.468], [7.054, 6.442, 22.458], [1.507, 2.5, 22.489], [4.025, 2.864, 23.147], [6.794, 10.759, 23.123], [1.258, 6.814, 23.12], [2.856, 0.583, 23.908], [5.644, 8.457, 23.856], [0.096, 4.513, 23.878], [7.956, 1.212, 23.905], [2.406, 9.122, 23.866], [5.182, 5.17, 23.866], [5.411, 0.884, 24.626], [8.18, 8.806, 24.589], [2.64, 4.839, 24.583], [1.435, 2.57, 25.344], [4.214, 10.481, 25.296], [7.011, 6.527, 25.261], [1.058, 11.08, 25.325], [3.832, 7.114, 25.287], [6.621, 3.14, 25.316]]}}, {"contact_face": "(0001)", "contact_strains_percent": [0.0, -1.2], "area_angstrom2": 98.4, "formula": "As48Ga21In24Nb30Si59", "electron_barrier_eV": 0.05, "hole_barrier_eV": 0.47, "interface_energy_J_per_m2": 1.74, "k_mesh": [4, 2, 1], "largest_force_eV_per_angstrom": 0.063, "relaxation_settled": true, "thickest_mixed_layer_angstrom": 0.0, "contact_atoms": 89, "contact_atoms_over_3.6_angstrom_from_the_semiconductors": 56, "structure_from_the_learned_potential": {"lattice_angstrom": [[-8.308, 0.0, 0.0], [-4.154, -11.84, 0.0], [-1.8, -3.851, 37.48]], "species": ["Nb", "Nb", "Nb", "Si", "Si", "Nb", "Nb", "Si", "Si", "Si", "Si", "Si", "Si", "Si", "Si", "Si", "Si", "Si", "Si", "Si", "Si", "Si", "Si", "Nb", "Nb", "Si", "Nb", "Nb", "Nb", "Ga", "As", "As", "As", "As", "In", "As", "As", "As", "In", "In", "In", "Ga", "Ga", "Ga", "Ga", "As", "As", "As", "As", "As", "In", "As", "In", "As", "In", "As", "In", "Ga", "As", "Ga", "As", "Ga", "As", "Ga", "As", "As", "In", "As", "In", "As", "In", "As", "In", "Ga", "As", "Ga", "As", "Ga", "As", "Ga", "As", "As", "In", "As", "In", "As", "In", "As", "In", "Ga", "As", "Ga", "As", "Ga", "As", "Ga", "As", "As", "As", "As", "As", "In", "In", "In", "In", "Ga", "Ga", "As", "Ga", "As", "Ga", "As", "As", "In", "As", "In", "As", "In", "In", "As", "As", "As", "Nb", "Nb", "Nb", "Si", "Si", "Si", "Nb", "Si", "Si", "Si", "Si", "Si", "Si", "Nb", "Si", "Si", "Si", "Nb", "Si", "Nb", "Si", "Nb", "Si", "Si", "Si", "Si", "Nb", "Nb", "Si", "Si", "Nb", "Nb", "Nb", "Nb", "Nb", "Si", "Si", "Si", "Si", "Si", "Si", "Si", "Si", "Si", "Si", "Si", "Si", "Si", "Si", "Si", "Nb", "Nb", "Nb", "Nb", "Nb", "Si", "Si", "Si", "Si", "Si"], "cartesian_positions_angstrom": [[-4.344, -7.789, -14.65], [-8.514, -10.155, -14.627], [-8.503, -5.403, -14.624], [-9.9, -7.855, -14.606], [-7.106, -7.75, -14.608], [-8.51, -0.668, -14.612], [-4.338, -3.053, -14.598], [-11.279, -10.102, -14.586], [-5.7, -5.471, -14.571], [-5.728, -0.708, -14.562], [-5.771, -10.234, -14.558], [-2.96, -5.346, -14.559], [-7.104, -2.997, -14.556], [-1.573, -3.084, -14.55], [-2.949, -0.596, -14.532], [-7.086, -5.696, -12.533], [-9.901, -5.752, -12.496], [-7.132, -0.834, -12.485], [-9.91, -9.949, -12.48], [-5.772, -7.838, -12.485], [-2.864, -2.637, -12.478], [-5.707, -2.857, -12.445], [-2.929, -7.822, -12.418], [-8.47, -7.82, -12.39], [-4.356, -10.063, -12.392], [-7.077, -10.148, -12.353], [-8.472, -3.052, -12.359], [-4.348, -5.578, -12.304], [-4.413, -0.595, -12.276], [-1.571, -0.542, -12.057], [-2.361, -4.29, -10.913], [-6.346, -4.384, -10.816], [-10.763, -11.216, -10.721], [-4.154, -7.072, -9.636], [-5.945, -9.136, -9.742], [-8.117, -7.476, -9.602], [-8.451, -1.269, -9.387], [-4.16, -1.198, -9.487], [-10.381, -8.68, -9.227], [-6.287, -2.601, -8.822], [-2.174, -2.736, -8.749], [-8.237, -6.052, -7.41], [-4.15, -5.992, -7.34], [-4.148, 0.083, -7.315], [-8.38, 0.03, -7.237], [-6.223, -10.396, -7.369], [-10.436, -10.457, -7.271], [-6.212, -4.623, -7.193], [-2.036, -4.721, -7.137], [-8.308, -7.283, -5.193], [-10.385, -8.88, -5.193], [-4.154, -7.283, -5.193], [-6.231, -8.88, -5.193], [-4.154, -1.363, -5.193], [-6.231, -2.96, -5.193], [-8.308, -1.363, -5.193], [-2.077, -2.96, -5.193], [-8.308, -5.92, -3.116], [-10.385, -10.478, -3.116], [-4.154, -5.92, -3.116], [-6.231, -10.478, -3.116], [-4.154, 0.0, -3.116], [-6.231, -4.557, -3.116], [-8.308, 0.0, -3.116], [-2.077, -4.557, -3.116], [-8.308, -7.283, -1.038], [-10.385, -8.88, -1.038], [-4.154, -7.283, -1.038], [-6.231, -8.88, -1.038], [-4.154, -1.363, -1.038], [-6.231, -2.96, -1.038], [-8.308, -1.363, -1.038], [-2.077, -2.96, -1.038], [-8.308, -5.92, 1.038], [-10.385, -10.478, 1.038], [-4.154, -5.92, 1.038], [-6.231, -10.478, 1.038], [-4.154, 0.0, 1.038], [-6.231, -4.557, 1.038], [-8.308, 0.0, 1.038], [-2.077, -4.557, 1.038], [-8.308, -7.283, 3.116], [-10.385, -8.88, 3.116], [-4.154, -7.283, 3.116], [-6.231, -8.88, 3.116], [-4.154, -1.363, 3.116], [-6.231, -2.96, 3.116], [-8.308, -1.363, 3.116], [-2.077, -2.96, 3.116], [-8.308, -5.92, 5.193], [-10.385, -10.478, 5.193], [-4.154, -5.92, 5.193], [-6.231, -10.478, 5.193], [-4.154, 0.0, 5.193], [-6.231, -4.557, 5.193], [-8.308, 0.0, 5.193], [-2.077, -4.557, 5.193], [-8.306, -7.41, 7.16], [-8.339, -1.415, 7.192], [-4.16, -7.302, 7.288], [-4.119, -1.268, 7.338], [-6.167, -2.854, 7.192], [-2.136, -2.985, 7.3], [-6.205, -8.966, 7.348], [-10.416, -8.956, 7.357], [-0.011, 0.277, 8.897], [-8.24, -6.082, 9.172], [-6.322, -4.507, 9.172], [-4.206, -5.821, 9.274], [-1.98, -4.694, 9.311], [-4.152, -0.068, 9.586], [-10.467, -10.403, 9.612], [-6.174, -10.397, 9.62], [-7.379, -7.266, 11.411], [-4.114, -1.761, 11.462], [-4.148, -9.385, 11.484], [-4.76, -6.684, 11.515], [-6.355, -3.363, 11.551], [-1.849, -3.366, 11.563], [-8.278, -0.85, 12.372], [-8.237, -10.298, 12.443], [-10.238, -6.972, 12.462], [-8.222, -3.323, 13.977], [-4.111, -5.756, 14.024], [-4.09, -0.984, 14.065], [-6.835, -5.694, 14.088], [-6.669, -0.892, 14.112], [-6.638, -10.329, 14.122], [-8.162, -8.043, 14.126], [-9.801, -10.5, 14.134], [-2.761, -3.35, 14.125], [-1.519, -1.087, 14.128], [-5.464, -8.122, 14.158], [-5.4, -3.405, 14.147], [-9.369, -5.619, 14.158], [-4.077, -10.462, 14.156], [-11.198, -8.199, 14.192], [-8.866, -2.133, 16.242], [-7.576, -4.549, 16.253], [-2.005, -4.532, 16.315], [-3.425, -6.909, 16.279], [-6.155, -2.167, 16.32], [-4.716, 0.258, 16.275], [-2.005, 0.193, 16.325], [-4.718, -4.506, 16.288], [-7.567, -9.306, 16.292], [-8.871, -6.846, 16.297], [-3.442, -2.202, 16.287], [-6.148, -6.88, 16.358], [-10.288, -9.249, 16.351], [-7.588, 0.144, 16.299], [-4.719, -9.21, 16.324], [-6.15, 0.207, 18.482], [-6.149, -9.265, 18.491], [-10.305, -6.89, 18.483], [-6.154, -4.525, 18.48], [-1.996, -2.167, 18.47], [-3.415, -9.216, 18.51], [-7.579, -6.844, 18.518], [-3.424, -4.482, 18.508], [-7.579, -2.114, 18.504], [-3.418, 0.253, 18.506], [-0.575, 0.153, 18.509], [-8.87, -9.31, 18.518], [-4.723, -6.944, 18.521], [-8.879, -4.579, 18.499], [-4.73, -2.216, 18.499], [-6.911, -10.449, 20.67], [-11.064, -8.071, 20.676], [-6.902, -5.708, 20.69], [-2.75, -3.339, 20.685], [-6.906, -0.982, 20.669], [-4.072, -10.447, 20.701], [-8.226, -8.079, 20.72], [-4.076, -5.715, 20.716], [-8.227, -3.351, 20.706], [-4.074, -0.985, 20.694], [-9.547, -10.456, 20.685], [-5.387, -8.081, 20.688], [-9.546, -5.71, 20.7], [-5.384, -3.36, 20.69], [-1.239, -0.994, 20.672]]}, "structure_relaxed_in_r2scan": {"lattice_angstrom": [[-8.308, 0.0, 0.0], [-4.154, -11.84, 0.0], [-1.903, -3.857, 37.557]], "species": ["Nb", "Nb", "Nb", "Si", "Si", "Nb", "Nb", "Si", "Si", "Si", "Si", "Si", "Si", "Si", "Si", "Si", "Si", "Si", "Si", "Si", "Si", "Si", "Si", "Nb", "Nb", "Si", "Nb", "Nb", "Nb", "Ga", "As", "As", "As", "As", "In", "As", "As", "As", "In", "In", "In", "Ga", "Ga", "Ga", "Ga", "As", "As", "As", "As", "As", "In", "As", "In", "As", "In", "As", "In", "Ga", "As", "Ga", "As", "Ga", "As", "Ga", "As", "As", "In", "As", "In", "As", "In", "As", "In", "Ga", "As", "Ga", "As", "Ga", "As", "Ga", "As", "As", "In", "As", "In", "As", "In", "As", "In", "Ga", "As", "Ga", "As", "Ga", "As", "Ga", "As", "As", "As", "As", "As", "In", "In", "In", "In", "Ga", "Ga", "As", "Ga", "As", "Ga", "As", "As", "In", "As", "In", "As", "In", "In", "As", "As", "As", "Nb", "Nb", "Nb", "Si", "Si", "Si", "Nb", "Si", "Si", "Si", "Si", "Si", "Si", "Nb", "Si", "Si", "Si", "Nb", "Si", "Nb", "Si", "Nb", "Si", "Si", "Si", "Si", "Nb", "Nb", "Si", "Si", "Nb", "Nb", "Nb", "Nb", "Nb", "Si", "Si", "Si", "Si", "Si", "Si", "Si", "Si", "Si", "Si", "Si", "Si", "Si", "Si", "Si", "Nb", "Nb", "Nb", "Nb", "Nb", "Si", "Si", "Si", "Si", "Si"], "cartesian_positions_angstrom": [[-4.214, -7.73, -14.729], [-8.381, -10.112, -14.632], [-8.374, -5.336, -14.68], [-9.79, -7.806, -14.663], [-6.986, -7.694, -14.685], [-8.406, -0.607, -14.674], [-4.242, -3.01, -14.661], [-11.14, -10.039, -14.664], [-5.606, -5.42, -14.635], [-5.648, -0.66, -14.609], [-5.654, -10.174, -14.625], [-2.824, -5.293, -14.624], [-6.989, -2.942, -14.615], [-1.496, -3.031, -14.605], [-2.845, -0.54, -14.588], [-6.962, -5.682, -12.57], [-9.787, -5.729, -12.565], [-7.054, -0.827, -12.53], [-9.84, -9.846, -12.546], [-5.673, -7.795, -12.593], [-2.804, -2.656, -12.505], [-5.612, -2.796, -12.498], [-2.806, -7.77, -12.493], [-8.347, -7.801, -12.491], [-4.215, -10.009, -12.516], [-6.8, -10.06, -12.228], [-8.389, -3.044, -12.466], [-4.211, -5.53, -12.436], [-4.329, -0.571, -12.361], [-1.532, -0.569, -12.212], [-2.226, -4.293, -10.955], [-6.241, -4.343, -10.883], [-10.598, -11.164, -10.826], [-4.25, -7.206, -9.707], [-6.302, -8.986, -9.605], [-8.309, -7.268, -9.552], [-8.559, -1.248, -9.408], [-4.216, -1.242, -9.462], [-10.432, -8.678, -9.14], [-6.382, -2.58, -8.856], [-2.232, -2.763, -8.752], [-8.306, -5.996, -7.36], [-4.227, -6.056, -7.392], [-4.19, 0.041, -7.32], [-8.422, 0.023, -7.27], [-6.288, -10.413, -7.341], [-10.471, -10.486, -7.25], [-6.257, -4.605, -7.219], [-2.131, -4.732, -7.134], [-8.308, -7.283, -5.193], [-10.385, -8.88, -5.193], [-4.154, -7.283, -5.193], [-6.231, -8.88, -5.193], [-4.154, -1.363, -5.193], [-6.231, -2.96, -5.193], [-8.308, -1.363, -5.193], [-2.077, -2.96, -5.193], [-8.308, -5.92, -3.116], [-10.385, -10.478, -3.116], [-4.154, -5.92, -3.116], [-6.231, -10.478, -3.116], [-4.154, 0.0, -3.116], [-6.231, -4.557, -3.116], [-8.308, 0.0, -3.116], [-2.077, -4.557, -3.116], [-8.308, -7.283, -1.038], [-10.385, -8.88, -1.038], [-4.154, -7.283, -1.038], [-6.231, -8.88, -1.038], [-4.154, -1.363, -1.038], [-6.231, -2.96, -1.038], [-8.308, -1.363, -1.038], [-2.077, -2.96, -1.038], [-8.308, -5.92, 1.038], [-10.385, -10.478, 1.038], [-4.154, -5.92, 1.038], [-6.231, -10.478, 1.038], [-4.154, 0.0, 1.038], [-6.231, -4.557, 1.038], [-8.308, 0.0, 1.038], [-2.077, -4.557, 1.038], [-8.308, -7.283, 3.116], [-10.385, -8.88, 3.116], [-4.154, -7.283, 3.116], [-6.231, -8.88, 3.116], [-4.154, -1.363, 3.116], [-6.231, -2.96, 3.116], [-8.308, -1.363, 3.116], [-2.077, -2.96, 3.116], [-8.308, -5.92, 5.193], [-10.385, -10.478, 5.193], [-4.154, -5.92, 5.193], [-6.231, -10.478, 5.193], [-4.154, 0.0, 5.193], [-6.231, -4.557, 5.193], [-8.308, 0.0, 5.193], [-2.077, -4.557, 5.193], [-8.306, -7.413, 7.155], [-8.344, -1.456, 7.166], [-4.171, -7.297, 7.276], [-4.143, -1.264, 7.344], [-6.171, -2.899, 7.231], [-2.164, -2.99, 7.312], [-6.203, -8.967, 7.353], [-10.428, -8.943, 7.351], [-0.026, 0.261, 8.835], [-8.248, -6.136, 9.217], [-6.316, -4.554, 9.218], [-4.185, -5.865, 9.318], [-1.984, -4.706, 9.3], [-4.153, -0.084, 9.602], [-10.489, -10.426, 9.584], [-6.173, -10.42, 9.609], [-7.41, -7.363, 11.427], [-4.171, -1.729, 11.509], [-4.079, -9.428, 11.474], [-4.816, -6.738, 11.55], [-6.422, -3.31, 11.535], [-1.957, -3.51, 11.607], [-8.302, -0.849, 12.386], [-8.213, -10.282, 12.419], [-10.242, -6.886, 12.45], [-8.189, -3.267, 14.015], [-4.129, -5.722, 14.038], [-4.109, -0.933, 14.139], [-6.816, -5.678, 14.104], [-6.673, -0.779, 14.116], [-6.608, -10.249, 14.097], [-8.152, -8.015, 14.184], [-9.802, -10.433, 14.102], [-2.81, -3.313, 14.116], [-1.568, -1.104, 14.121], [-5.463, -8.071, 14.138], [-5.423, -3.412, 14.138], [-9.313, -5.572, 14.144], [-4.072, -10.436, 14.189], [-11.184, -8.159, 14.174], [-8.845, -2.074, 16.244], [-7.56, -4.514, 16.268], [-1.988, -4.493, 16.307], [-3.41, -6.86, 16.281], [-6.128, -2.119, 16.299], [-4.697, 0.349, 16.292], [-1.993, 0.24, 16.324], [-4.706, -4.469, 16.298], [-7.557, -9.281, 16.31], [-8.86, -6.798, 16.314], [-3.433, -2.163, 16.316], [-6.135, -6.842, 16.372], [-10.28, -9.188, 16.349], [-7.592, 0.161, 16.316], [-4.701, -9.146, 16.334], [-6.137, 0.25, 18.491], [-6.14, -9.21, 18.506], [-10.293, -6.85, 18.488], [-6.143, -4.483, 18.493], [-1.98, -2.118, 18.479], [-3.409, -9.176, 18.519], [-7.571, -6.794, 18.525], [-3.406, -4.433, 18.512], [-7.564, -2.066, 18.498], [-3.412, 0.304, 18.503], [-0.563, 0.2, 18.51], [-8.864, -9.259, 18.525], [-4.702, -6.896, 18.526], [-8.87, -4.527, 18.502], [-4.718, -2.171, 18.5], [-6.907, -10.401, 20.682], [-11.063, -8.023, 20.695], [-6.899, -5.657, 20.712], [-2.742, -3.294, 20.695], [-6.884, -0.941, 20.699], [-4.061, -10.409, 20.714], [-8.219, -8.032, 20.735], [-4.067, -5.661, 20.735], [-8.21, -3.307, 20.721], [-4.052, -0.934, 20.692], [-9.532, -10.419, 20.694], [-5.378, -8.033, 20.697], [-9.538, -5.67, 20.709], [-5.386, -3.302, 20.712], [-1.216, -0.95, 20.671]]}}], "notes_on_the_results": {"notes": ["at electron barriers under 0.17 eV the Fermi level is inside r²SCAN's own conduction band, whose electrons may hold the barrier up", "the search could add or remove atoms at the chemical potentials given, as if from a reservoir, and the interface energy includes what that gained; had the two crystals been their only source, with pure elements left over or the alloy's proportions shifted, the same cells would give 1.69 J/m², or less if those elements reacted in turn", "the calculated gap is 0.2 to 0.4 eV narrower than the measured one"]}, "run_times": ["structure search with the learned potential PET-MAD, 2 runs (182 to 199 atoms): 1,133 to 1,807 s each on 16 vCPUs (AMD EPYC).", "r²SCAN relaxation in our DFT code, 2 runs (182 to 199 atoms): 424 to 451 s each on 16 vCPUs (AMD EPYC).", "r²SCAN single point in our DFT code (199 atoms): 318 s on 60 vCPUs (AMD EPYC).", "r²SCAN single point in our DFT code (182 atoms): 180 s on 60 vCPUs (Intel Xeon)."]}